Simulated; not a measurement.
{"formula": "Nb4FeGa", "space_group": "P4/mcc", "property": "relaxed structure and formation energy", "method": {"name": "r²SCAN", "program": "dft", "known_error": "On magnetic metals in our tests, it missed measured formation enthalpies by 0.08 eV per atom and volumes by 2% on average. Its competing phases and elements may have used any of our builds. Put on one zero, their energies agreed within 0.13 meV per atom in nine of ten, but about one magnetic run in fifty ended in another state."}, "notes": ["A learned potential took the relaxation's first steps, and DFT finished it. No distortion of lower symmetry was looked for, except any that an order of spins or orbitals brings, so the crystal may be unstable against one.", "The hull is built from a list of measured and predicted phases of these elements, in the same method. Most of those were relaxed by a learned potential and then loosely by DFT, which in a few left the potential's cell as it was.", "In our tests the cohesive energies of 22 transition metals missed by 0.4 eV per atom on average, and a compound carries its elements' errors in proportion.", "The states at the Fermi level are averaged over about 0.1 eV.", "The formation energy is relative to bcc Nb, ferromagnetic bcc Fe and α-Ga.", "Our list of phases has no other structure of this formula, so none was compared.", "r²SCAN puts the magnetic metals Cr, Fe and Co too low in energy beside many of their compounds, so one that has been made can seem unstable, most of all where that element is among its competing phases. In our tests, the formation energies of CoSb, Co₂P, Zr₂Co, HfCo₂, FeGe, FeSi and Cr₃Si lay about 0.1 to 0.2 eV per atom above measured ones, but those of Pt's alloys with Cr or Fe (CrPt₃, FePt, FePt₃ and Fe₃Pt) lay about as far below.", "r²SCAN can give a metal moments that are too large, or that the real one lacks, and can choose the wrong order."], "structure": {"cell": {"a": 6.285, "c": 5.046}, "sites": [["Nb", "8m", 0.148, 0.3339, 0], ["Fe", "2a", 0, 0, 0.25], ["Ga", "2c", 0.5, 0.5, 0.25]], "relaxed_in": "r²SCAN", "before_relaxation": {"source": "a calculated one from the Alexandria database", "space_group": "P4/mcc", "cell": {"a": 6.239, "c": 5.159}, "sites": [["Nb", "8m", 0.1448, 0.3293, 0], ["Fe", "2a", 0, 0, 0.25], ["Ga", "2c", 0.5, 0.5, 0.25]]}}, "values": {"formation_energy_eV_per_atom": -0.115, "energy_above_hull_meV_per_atom": 83, "cohesive_energy_eV_per_atom": 5.65, "band_gap_eV": 0.0, "states_at_fermi_level_per_eV_per_atom": 0.87, "unenhanced_sommerfeld_coefficient_mJ_per_K2_per_mol_of_atoms": 2.04, "density_g_per_cm3": 8.29, "volume_Å3_per_atom": 16.61, "magnetic_order": "antiferromagnetic", "kind_of_order_is_decided_in_this_method": true, "net_moment_μB_per_formula_unit": 0.0, "dimensions_of_bonding": 3, "is_polar": false, "nearest_neighbours_Å": {"Fe–Fe": 2.52, "Ga–Ga": 2.52, "Nb–Fe": 2.62}, "neighbours": {"Nb": "2 Fe at 2.62 Å, 2 Ga at 2.75 Å and 11 Nb at 2.80 to 3.46 Å", "Fe": "2 Fe at 2.52 Å and 8 Nb at 2.62 Å", "Ga": "2 Ga at 2.52 Å and 8 Nb at 2.75 Å"}, "lowest_mixture_of_other_formulas": [{"formula": "Nb3Ga2", "space_group": "P4/mbm", "share_of_atoms": 0.417, "formation_energy_eV_per_atom": -0.449, "structure_is_from": "the Materials Project"}, {"formula": "Nb6Fe7", "space_group": "R-3m", "share_of_atoms": 0.309, "formation_energy_eV_per_atom": -0.033, "structure_is_from": "the Materials Project"}, {"formula": "Nb", "share_of_atoms": 0.274}], "energy_above_that_mixture_meV_per_atom": 83}, "run_times": {"relaxation_and_ground_state": ["The learned potential PET-OMat, first guess at the structure, which DFT may not use (12 atoms): 17 s on 4 vCPUs (AMD EPYC).", "r²SCAN single point, 8 runs (12 atoms): from 10 s (250 k-points, light settings) to 44 s (250 k-points, spin-polarised, light settings) on 4 vCPUs (AMD EPYC), summing to 3.0 min.", "r²SCAN single point, 12 runs (spin-polarised): from 15 s (12 atoms, 432 k-points) to 41 s (24 atoms, 128 k-points, light settings) on 16 vCPUs (AMD EPYC), summing to 4.6 min.", "r²SCAN relaxation, 7 runs: from 11 s (12 atoms, 180 k-points, 6 steps) to 2.0 min (24 atoms, 96 k-points, spin-polarised, 7 steps) on 16 vCPUs (AMD EPYC), summing to 7.0 min.", "r²SCAN relaxation, 2 runs (spin-polarised): 2.4 min (12 atoms, 180 k-points, 5 steps) and 3.0 min (24 atoms, 90 k-points, 7 steps) on 16 vCPUs (AMD EPYC).", "r²SCAN single point with band energies (24 atoms, 250 k-points, bands at 69 k-points, spin-polarised): 52 s on 16 vCPUs (AMD EPYC).", "Together these used 5.0 vCPU-hours."]}}